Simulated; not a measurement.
{"formula": "BaAgBiSe3", "space_group": "P2_1/m", "property": "phonon spectrum", "method": {"name": "harmonic phonons by finite displacements in r²SCAN+rVV10", "program": "The DFT code for the forces and phonopy 4.13 for the interpolation, with our own scripts for the force constants and sums", "known_error": "In our tests of r²SCAN on insulators without moments, the highest optical frequency at Γ, without any longitudinal shift, was typically 1.3% from the measured one (91 crystals) and the entropy at 298 K 1.2% (62), with nine in ten within about 6 and 4%, but one soft polar mode was 30% too low."}, "notes": ["The force constants are from frozen waves at 8 distinct wavevectors, on a superlattice that is at least 8 Å across.", "The LO–TO splitting is from Born charges and ε∞ found by perturbation theory with r²SCAN.", "The optical frequencies at Γ are without the shift of the longitudinal modes.", "On a superlattice under 10 Å across the displacements may be off by 5% or more, since it has few of the long waves on which they rest.", "The sums over the modes are given whether or not the crystal survives to each temperature, and leave out anharmonicity and thermal expansion.", "An instability between the calculated wavevectors could be missed, as could a weak one to a uniform strain.", "The Debye temperature is that of a Debye spectrum with the same mean frequency, and can lie far from the usual one, which rests on the sound waves.", "The dispersion's lines are in the reciprocal axes of the conventional cell, and run from Γ up to the wave that doubles the primitive cell. A point with * is interpolated, which is least sure for the lowest branches, and can make a real mode imaginary. At ζ = 0 the longitudinal modes have their shift for that direction. On a superlattice under 10 Å across, a low mode with * can be off by half or more, as one was in our test of HfVGe.", "Wavevectors q are in the reciprocal axes of the conventional cell.", "The vibrations are calculated without spin–orbit coupling, which can shift them with such heavy atoms.", "The remaining notes are on the crystal's structure and ground state.", "r²SCAN+rVV10 puts Cu's and Ag's filled d levels too high, so such a compound's gap is typically 0.6 to 1.1 eV too narrow, and can close.", "With spin–orbit coupling a gap in r²SCAN+rVV10 is usually too narrow, so it needn't be nearer the real one than the gap without."], "structure": {"cell": {"a": 8.703, "b": 4.304, "c": 9.486, "beta": 105.05}, "sites": [["Ag", "2e", 0.0828, 0.25, 0.0867], ["Ba", "2e", 0.2004, 0.25, 0.7516], ["Bi", "2e", 0.6769, 0.25, 0.6541], ["Se", "2e", 0.1002, 0.25, 0.3778], ["Se", "2e", 0.5547, 0.25, 0.3395], ["Se", "2e", 0.7536, 0.25, 0.9782]], "relaxed_in": "r²SCAN+rVV10", "starting_structure": "a calculated one from the Alexandria database"}, "values": {"has_imaginary_modes": false, "highest_frequency_cm-1": 181, "optical_frequencies_at_gamma_cm-1": [32, 34, 40, 43, 53, 54, 56, 66, 71, 73, 85, 85, 89, 95, 96, 102, 104, 104, 109, 111, 127, 133, 134, 134, 136, 140, 141, 144, 145, 150, 155, 157, 163], "highest_longitudinal_frequency_at_gamma_cm-1": 181, "frequencies_at_zone_boundary_cm-1": {"q = (1/2, 0, 1/2)": [16, 30, 40, 41, 41, 47, 56, 59, 60, 61, 69, 70, 80, 80, 84, 86, 88, 89, 92, 95, 98, 111, 112, 128, 134, 136, 137, 139, 142, 143, 144, 148, 159, 163, 170, 177], "q = (0, 0, 1/2)": [19, 27, 28, 29, 35, 45, 46, 51, 54, 62, 66, 68, 74, 78, 79, 87, 95, 97, 99, 105, 111, 121, 125, 129, 133, 134, 137, 138, 140, 140, 142, 148, 157, 159, 170, 171], "q = (1/2, 0, 0)": [26, 31, 32, 33, 34, 44, 51, 56, 60, 65, 66, 68, 75, 76, 85, 86, 92, 92, 96, 98, 112, 114, 123, 131, 134, 135, 135, 137, 141, 142, 144, 145, 159, 160, 164, 173], "q = (1/2, 1/2, 0)": [44, 44, 50, 50, 54, 54, 60, 60, 61, 61, 71, 71, 79, 79, 86, 86, 96, 96, 102, 102, 105, 105, 130, 130, 134, 134, 139, 139, 144, 144, 147, 147, 151, 151, 156, 156], "q = (0, 1/2, 0)": [44, 44, 46, 46, 53, 53, 57, 57, 58, 58, 67, 67, 75, 75, 84, 84, 100, 100, 107, 107, 117, 117, 121, 121, 134, 134, 138, 138, 143, 143, 146, 146, 153, 153, 157, 157], "q = (0, 1/2, 1/2)": [44, 44, 48, 48, 52, 52, 55, 55, 58, 58, 70, 70, 77, 77, 78, 78, 100, 100, 105, 105, 115, 115, 128, 128, 133, 133, 138, 138, 146, 146, 149, 149, 150, 150, 154, 154], "q = (1/2, 1/2, 1/2)": [45, 45, 48, 48, 52, 52, 56, 56, 64, 64, 72, 72, 77, 77, 87, 87, 99, 99, 101, 101, 118, 118, 121, 121, 138, 138, 139, 139, 141, 141, 148, 148, 152, 152, 153, 153]}, "dispersion_cm-1": {"(ζ, 0, 0)": {"ζ = 0": [0, 0, 0, 32, 34, 40, 43, 53, 54, 56, 66, 71, 75, 85, 85, 89, 95, 99, 104, 104, 109, 111, 121, 133, 133, 134, 136, 140, 140, 141, 145, 150, 152, 156, 163, 173], "ζ = 1/4*": [16, 21, 22, 34, 39, 41, 43, 52, 57, 61, 68, 69, 72, 83, 85, 87, 93, 99, 99, 101, 111, 111, 123, 131, 134, 135, 137, 137, 141, 141, 144, 146, 156, 158, 164, 173], "ζ = 1/2": [26, 31, 32, 33, 34, 44, 51, 56, 60, 65, 66, 68, 75, 76, 85, 86, 92, 92, 96, 98, 112, 114, 123, 131, 134, 135, 135, 137, 141, 142, 144, 145, 159, 160, 164, 173]}, "(0, ζ, 0)": {"ζ = 0": [0, 0, 0, 32, 34, 40, 44, 53, 56, 66, 69, 71, 73, 85, 85, 89, 96, 102, 104, 104, 106, 109, 127, 132, 133, 134, 136, 140, 141, 145, 145, 150, 155, 157, 163, 175], "ζ = 1/4*": [30, 34, 39, 42, 45, 52, 57, 60, 67, 70, 72, 76, 79, 79, 84, 88, 89, 95, 106, 110, 116, 117, 126, 129, 129, 130, 136, 137, 138, 142, 143, 146, 150, 151, 153, 171], "ζ = 1/2": [44, 44, 46, 46, 53, 53, 57, 57, 58, 58, 67, 67, 75, 75, 84, 84, 100, 100, 107, 107, 117, 117, 121, 121, 134, 134, 138, 138, 143, 143, 146, 146, 153, 153, 157, 157]}, "(0, 0, ζ)": {"ζ = 0": [0, 0, 0, 32, 34, 40, 43, 53, 54, 56, 66, 71, 75, 85, 85, 89, 95, 96, 104, 104, 109, 111, 127, 133, 134, 134, 136, 136, 140, 141, 145, 150, 155, 157, 163, 179], "ζ = 1/4*": [14, 15, 29, 32, 35, 36, 44, 52, 53, 59, 65, 69, 75, 82, 85, 87, 95, 96, 101, 105, 111, 114, 126, 132, 132, 134, 136, 137, 139, 141, 143, 149, 156, 158, 165, 176], "ζ = 1/2": [19, 27, 28, 29, 35, 45, 46, 51, 54, 62, 66, 68, 74, 78, 79, 87, 95, 97, 99, 105, 111, 121, 125, 129, 133, 134, 137, 138, 140, 140, 142, 148, 157, 159, 170, 171]}}, "density_of_states": {"bin_width_cm-1": 10, "percent_of_modes": [0, 0, 1, 4, 8, 8, 8, 7, 8, 5, 5, 6, 6, 12, 11, 7, 2, 1]}, "mean_frequency_cm-1": 99, "mean_frequency_by_element_cm-1": {"Ag": 79, "Ba": 81, "Bi": 72, "Se": 121}, "debye_temperature_of_the_mean_frequency_K": 191, "widest_gap_cm-1": 0, "zero_point_energy_meV_per_atom": 18.5, "vibrational_free_energy_meV_per_atom": {"50 K": 17, "100 K": 9, "200 K": -21, "298 K": -64, "600 K": -238, "1000 K": -529}, "vibrational_entropy_J_per_K_mol_atoms": {"50 K": 8.8, "100 K": 20.9, "200 K": 36.5, "298 K": 46.1, "600 K": 63.4, "1000 K": 76.1}, "isochoric_heat_capacity_J_per_K_mol_atoms": {"50 K": 13.5, "100 K": 20.7, "200 K": 23.8, "298 K": 24.4, "600 K": 24.8, "1000 K": 24.9}, "isochoric_specific_heat_at_298_K_J_per_g_K": 0.212, "mean_on_site_force_constant_N_per_m": {"Ag": 49, "Ba": 60, "Bi": 81, "Se": 73}, "rms_displacement_along_one_axis_at_298_K_Å": {"Ag": 0.147, "Ba": 0.114, "Bi": 0.115, "Se": 0.111}, "rms_displacement_along_one_axis_at_0_K_Å": {"Ag": 0.05, "Ba": 0.042, "Bi": 0.038, "Se": 0.045}, "rms_displacement_by_axis_at_298_K_Å": {"Ag": {"a": 0.167, "b": 0.138, "c": 0.129}, "Ba": {"a": 0.122, "b": 0.096, "c": 0.115}, "Bi": {"a": 0.117, "b": 0.109, "c": 0.122}, "Se": {"a": 0.119, "b": 0.102, "c": 0.109}}}, "ground_state": {"method": "r²SCAN+rVV10", "program": "dft", "energy_above_hull_meV_per_atom": 8, "magnetic_order": "none"}, "notes_on_the_results": {"notes": ["The zone's boundary is listed only where a wave doubles the cell. The softest mode there has 38% of its kinetic energy on Ag, 34% on Se and 24% on Bi.", "The spectrum has no gap wider than 6 cm⁻¹."]}, "run_times": {"this_property": ["r²SCAN+rVV10 single point, 97 runs: from 14 s (12 atoms, 96 k-points) to 65 s (24 atoms, 48 k-points) on 16 vCPUs, summing to 56 min.", "r²SCAN DFPT permittivity and Born charges with their ground state (12 atoms, 72 k-points, further k-points of its own for the field's response): 78 s on 16 vCPUs (AMD EPYC).", "phonopy, phonon spectrum and thermal properties from given force constants (12 atoms): 3 s on 4 vCPUs (AMD EPYC).", "phonopy, phonon density of states from given force constants (12 atoms): 2 s on 4 vCPUs (AMD EPYC).", "phonopy, phonon dispersion from given force constants (12 atoms): 2 s on 4 vCPUs (AMD EPYC).", "Together these used 15 vCPU-hours."]}}